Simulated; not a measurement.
{"formula": "SrAgSbSe3", "space_group": "P2_1/m", "property": "dielectric response", "method": {"name": "r²SCAN perturbation theory for the field, and r²SCAN+rVV10 finite displacements for the vibrations, at 0 K", "program": "dft", "known_error": "In our tests against measurements, in r²SCAN, electronic permittivities over 5, in transition metals' compounds, were typically 16% too high (12 crystals), and static ones over 40 were from 6 to 130% too high, the largest worst (8, mostly measured at room temperature)."}, "notes": ["In our tests on crystals that have gaps under 1.5 eV and no Pb or Bi, the electronic permittivity was up to 40% off.", "The indices and the reflectance, at normal incidence, hold well below the gap and above the vibrations, and the polarisability is by Clausius and Mossotti's relation. A single permittivity is a mean over directions, and the single index and the reflectance follow from the mean electronic permittivity. The principal indices are listed lowest first, and the birefringence is their spread.", "Tensors have x along a and y in the plane of a and b, and a Born tensor is that of the atom at its site's listed position, with a row for each direction of the field. An element's sites are numbered in the structure's order.", "The listed frequencies are harmonic, at Γ and transverse, with each degenerate set given once. Stability away from Γ wasn't calculated.", "The values leave out spin–orbit coupling.", "The remaining notes are on the crystal's structure and ground state.", "r²SCAN+rVV10 puts Cu's and Ag's filled d levels too high, so such a compound's gap is typically 0.6 to 1.1 eV too narrow, and can close."], "caution": "Some of these results are doubtful; see the notes after them.", "structure": {"cell": {"a": 8.382, "b": 4.177, "c": 9.255, "beta": 104.38}, "sites": [["Ag", "2e", 0.0869, 0.25, 0.0869], ["Sr", "2e", 0.1999, 0.25, 0.7532], ["Sb", "2e", 0.6779, 0.25, 0.6513], ["Se", "2e", 0.0975, 0.25, 0.3834], ["Se", "2e", 0.5631, 0.25, 0.3448], ["Se", "2e", 0.7409, 0.25, 0.9867]], "relaxed_in": "r²SCAN+rVV10", "starting_structure": "a calculated one from the Alexandria database"}, "values": {"static_permittivity": 107, "electronic_permittivity": 9.84, "ionic_permittivity": 96.9, "refractive_index": 3.14, "principal_refractive_indices": [2.874, 3.125, 3.392], "birefringence": 0.518, "reflectance_below_the_gap": 0.267, "electronic_polarisability_Å3_per_formula_unit": 28.0, "static_permittivity_tensor": [[22.9, 0, 8.1], [0, 266, 0], [8.1, 0, 30.9]], "electronic_permittivity_tensor": [[8.72, 0, 0.69], [0, 11.5, 0], [0.69, 0, 9.31]], "born_charges_e": [{"site": "Ag", "mean": 0.86, "tensor": [[0.86, 0, 0.19], [0, 1.02, 0], [0.42, 0, 0.7]]}, {"site": "Sr", "mean": 3.1, "tensor": [[3.25, 0, -0.6], [0, 2.76, 0], [-0.6, 0, 3.29]]}, {"site": "Sb", "mean": 5.12, "tensor": [[3.3, 0, 1.74], [0, 7.24, 0], [1.07, 0, 4.82]]}, {"site": "Se1", "mean": -3.2, "tensor": [[-2.94, 0, -0.46], [0, -4.64, 0], [-0.49, 0, -2.02]]}, {"site": "Se2", "mean": -3.15, "tensor": [[-2.73, 0, -0.49], [0, -4.03, 0], [-0.05, 0, -2.69]]}, {"site": "Se3", "mean": -2.73, "tensor": [[-1.73, 0, -0.38], [0, -2.36, 0], [-0.35, 0, -4.09]]}], "infrared_active_frequencies_cm-1": [31, 33, 47, 70, 76, 93, 103, 115, 120, 133, 134, 136, 151, 159, 176], "permittivity_that_each_adds": [81.5, 0.29, 0.95, 1.88, 1.69, 0.76, 4.0, 3.25, 1.2, 0.53, 0.09, 0.21, 0.06, 0.25, 0.21], "other_optical_frequencies_cm-1": [36, 41, 61, 63, 75, 89, 94, 103, 108, 110, 120, 137, 138, 143, 147, 151, 166, 174], "highest_polar_longitudinal_frequency_cm-1": 197}, "ground_state": {"method": "r²SCAN+rVV10", "program": "dft", "energy_above_hull_meV_per_atom": 56, "magnetic_order": "none"}, "notes_on_the_results": {"notes": ["The least direct gap is only 1.00 eV in r²SCAN+rVV10, whose gaps are usually too narrow, so the electronic permittivity and the figures that grow with it may be too large. In our tests r²SCAN's ε∞ was 7% above measurement in GaAs, but 29% in Cu₂O, whose band edge has d states.", "Of the 96.9 that the ions add to the mean permittivity, 81.5 comes from the vibration at 31 cm⁻¹ (kinetic energy 47% Sb and 43% Se). The polar vibrations' mean frequency, weighted by what each adds and taken over inverse squares, is 33 cm⁻¹.", "The lowest optical vibration's kinetic energy is 47% Sb and 43% Se, and the highest one's 46% Se and 45% Sb.", "The structure's symmetry forbids piezoelectricity."]}, "run_times": {"this_property": ["r²SCAN+rVV10 finite-difference Γ-point phonons with their ground state, 2 runs (12 atoms): 1.7 min (72 k-points) and 4.3 min (300 k-points) on 16 vCPUs (AMD EPYC).", "r²SCAN DFPT permittivity and Born charges with their ground state (12 atoms, 72 k-points, 330-point k-mesh for the density and further k-points of its own for the field's response): 2.1 min on 16 vCPUs (AMD EPYC).", "Together these used 2.2 vCPU-hours."]}}